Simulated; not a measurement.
{"material": "VNi₂ on O-terminated diamond(110)", "family": "contacts to diamond", "design": {"semiconductor": "diamond", "face": "(110)", "contact": "VNi2", "termination": "O"}, "name": "VNi₂ on O-terminated diamond(110)", "semiconductor": "diamond", "semiconductor_face": "(110)", "contact": "VNi2", "contact_structure": "relaxed from COD 1523674", "contact_space_group": "Immm", "spin": "none, so any magnetic order is left out", "terminating_element": "O", "segregated_element": null, "method": "Periodic cells of alternating semiconductor and contact, each with two interfaces and its own orientation of the contact, which takes the strain. The learned potential PET-MAD chose each cell's endings and arrangement. Our DFT code then relaxed all but the semiconductor's middle in r²SCAN (PAW, 480 eV). A barrier joins r²SCAN's Fermi level to the bulk's HSE06 band edges through the electrostatic potential in that middle, with spin–orbit coupling in the valence edge. It and the interface energy are means of the cell's two interfaces. The interface energy is against the bulk semiconductor and the strained contact, whose strain energy is the learned potential's, at the chemical potentials given, which are in the middle of any range that is left free, and against the pure element for any added atoms. That with no reservoir has each cell at the potentials that favour it least, of those that the two crystals allow. A relaxation has settled once its forces are under 0.12 eV/Å and the next step promises under 0.03 eV, or once they are under 0.35 eV/Å and two steps have gained under 0.03 eV.", "check_against_measurements": {"summary": "This method failed its comparison with measurements on such contacts. Against published hole barriers of 38 contacts on bare or terminated diamond, it was 0.62 eV off (root mean square), and 0.31 eV too high on average. The difference between two contacts or terminations was 0.66 eV off, which ties with the 0.67 eV of predicting none. Compounds and interface energies are unchecked. That comparison came before terminated faces were made to keep their order, and a rerun of most of those cases was no better. The calculated gap is 5.30 eV, against a measured 5.47 (as quoted by Baumann and Nemanich, Journal of Applied Physics 83, 2072, 1998). So these values are this method's, and aren't known to be a real contact's.", "properties": {}}, "notes": ["with one cell, the barrier is that of the arrangement found, and another search could give a different one", "the interface energy includes the added atoms' binding, against their own gas or crystal, so it can be negative", "every interface is clean and at 0 K; the search lets the outer 3 to 4 Å of each crystal mix, which for a reactive metal can take up most or all of the contact, as that may be only 11 Å thick", "the search is short and can miss the lowest arrangement, and the barriers have no image lowering or band bending", "the k-mesh is shifted to leave out the zone's centre, so states at a band's very edge aren't sampled; a negative barrier means that the Fermi level lies in the band, and its size is rough", "VASP supplied the band edges' small steps from the k-mesh to the true extrema, and the spin–orbit shift", "each face has one terminating atom for each of its outer atoms, and the search favoured arrangements that keep that layer on it under the contact"], "electron_barrier_eV": 3.02, "hole_barrier_eV": 2.28, "hse06_band_gap_eV": 5.3, "interface_energy_J_per_m2": -3.71, "interface_energy_with_no_reservoir_J_per_m2": -3.4, "values_are": "means over the cells", "cells_without_a_result": 0, "barrier_standard_error_eV": 0.52, "barrier_standard_error_is": "from the 0.52 eV by which such a contact's cells usually scatter", "chemical_potentials_against_the_elements_eV": {"C": 0.0, "V": -0.34, "Ni": -0.17}, "cells": [{"contact_face": "(001)", "contact_strains_percent": [0.8, 0.7], "area_angstrom2": 26.9, "formula": "C84Ni18O12V12", "electron_barrier_eV": 3.02, "hole_barrier_eV": 2.28, "interface_energy_J_per_m2": -3.71, "k_mesh": [6, 4, 1], "largest_force_eV_per_angstrom": 0.253, "relaxation_settled": true, "thickest_mixed_layer_angstrom": 0.0, "contact_atoms": 30, "contact_atoms_over_3.6_angstrom_from_the_semiconductors": 24, "structure_from_the_learned_potential": {"lattice_angstrom": [[2.518, 3.561, 0.0], [-5.035, 3.561, 0.0], [1.24, -2.45, 32.534]], "species": ["Ni", "Ni", "Ni", "Ni", "Ni", "Ni", "V", "V", "V", "O", "O", "O", "O", "O", "O", "C", "C", "C", "C", "C", "C", "C", "C", "C", "C", "C", "C", "C", "C", "C", "C", "C", "C", "C", "C", "C", "C", "C", "C", "C", "C", "C", "C", "C", "C", "C", "C", "C", "C", "C", "C", "C", "C", "C", "C", "C", "C", "C", "C", "C", "C", "C", "C", "C", "C", "C", "C", "C", "C", "C", "C", "C", "C", "C", "C", "C", "C", "C", "C", "C", "C", "C", "C", "C", "C", "C", "C", "C", "C", "C", "C", "C", "C", "C", "C", "C", "C", "C", "C", "O", "O", "O", "O", "O", "O", "V", "V", "V", "Ni", "Ni", "Ni", "Ni", "Ni", "Ni", "V", "V", "V", "Ni", "Ni", "Ni", "Ni", "Ni", "Ni", "V", "V", "V"], "cartesian_positions_angstrom": [[1.264, 3.448, -14.377], [-1.253, 3.448, -14.378], [-3.771, 3.448, -14.377], [0.003, 1.669, -13.251], [0.003, 5.23, -13.251], [-2.514, 5.23, -13.251], [1.261, 3.43, -11.831], [-1.257, 3.431, -11.832], [-3.774, 3.431, -11.831], [-1.264, 5.221, -10.983], [-1.257, 1.661, -10.985], [-3.774, 5.222, -10.982], [-2.515, 7.066, -10.4], [-2.514, 3.51, -10.401], [0.002, 3.506, -10.401], [-1.255, 1.847, -9.485], [-1.253, 5.409, -9.482], [1.257, 1.838, -9.479], [-2.518, 6.223, -9.346], [-2.512, 2.673, -9.342], [0.003, 2.669, -9.342], [1.258, 4.44, -8.216], [-1.262, 4.435, -8.214], [-3.782, 4.43, -8.208], [-0.008, 0.003, -8.144], [-2.52, 3.565, -8.131], [0.0, 3.571, -8.14], [-3.779, 5.351, -6.933], [-1.259, 5.342, -6.93], [-1.255, 1.785, -6.931], [-2.518, 2.668, -6.898], [-2.514, 6.236, -6.906], [-0.001, 2.68, -6.905], [-1.26, 0.887, -5.666], [-3.777, 4.457, -5.666], [-1.263, 4.446, -5.666], [-0.002, 3.559, -5.649], [-2.525, 3.56, -5.651], [-5.034, 3.564, -5.656], [-1.262, 1.781, -4.406], [-2.52, 2.669, -4.398], [1.26, 1.787, -4.401], [-0.004, 2.668, -4.397], [-2.516, 6.236, -4.403], [-1.262, 5.342, -4.404], [-2.518, 3.561, -3.147], [-1.259, 4.451, -3.147], [-2.518, 7.121, -3.147], [-3.777, 4.451, -3.147], [0.0, 3.561, -3.147], [-1.259, 0.89, -3.147], [-1.259, 5.341, -1.888], [-2.518, 2.67, -1.888], [-3.777, 5.341, -1.888], [-2.518, 6.231, -1.888], [-1.259, 1.78, -1.888], [0.0, 2.67, -1.888], [-2.518, 3.561, -0.629], [-1.259, 4.451, -0.629], [-2.518, 7.121, -0.629], [-3.777, 4.451, -0.629], [0.0, 3.561, -0.629], [1.259, 4.451, -0.629], [-1.259, 5.341, 0.629], [-2.518, 2.67, 0.629], [-3.777, 5.341, 0.629], [-2.518, 6.231, 0.629], [-1.259, 1.78, 0.629], [0.0, 2.67, 0.629], [-2.518, 3.561, 1.888], [-1.259, 4.451, 1.888], [-2.518, 7.121, 1.888], [-3.777, 4.451, 1.888], [0.0, 3.561, 1.888], [1.259, 4.451, 1.888], [-1.259, 5.341, 3.147], [-2.518, 2.67, 3.147], [-3.777, 5.341, 3.147], [-2.518, 6.231, 3.147], [-1.259, 1.78, 3.147], [0.0, 2.67, 3.147], [-2.51, 3.56, 4.391], [0.009, 3.558, 4.392], [0.004, -0.008, 4.394], [-1.25, 4.449, 4.422], [-3.774, 4.445, 4.418], [1.268, 4.449, 4.42], [-2.513, 6.225, 5.63], [0.004, 2.669, 5.628], [-2.511, 2.671, 5.626], [-1.25, 5.361, 5.705], [1.262, 1.797, 5.7], [-1.254, 1.798, 5.705], [0.002, 3.558, 6.838], [-2.518, 3.558, 6.836], [2.52, 3.558, 6.835], [-3.776, 4.384, 6.968], [-1.259, 4.38, 6.967], [1.261, 4.382, 6.971], [-2.518, 2.714, 7.891], [0.003, 2.713, 7.892], [-2.519, 6.276, 7.892], [-3.777, 4.564, 8.474], [-1.26, 4.564, 8.473], [-1.26, 1.0, 8.476], [-3.778, 2.797, 9.322], [1.258, 2.796, 9.324], [-1.26, 2.797, 9.321], [-0.009, 0.993, 10.747], [-2.526, 4.554, 10.746], [-0.009, 4.554, 10.746], [-3.786, 2.775, 11.873], [1.249, 2.775, 11.873], [-1.269, 2.775, 11.872], [-0.011, 0.996, 13.154], [-2.529, 4.557, 13.154], [-0.011, 4.557, 13.154], [1.248, 2.777, 14.396], [-3.788, 2.777, 14.396], [-1.27, 2.777, 14.396], [-0.012, 0.997, 15.634], [-2.529, 4.558, 15.634], [-0.012, 4.558, 15.634], [1.246, 2.776, 16.876], [-3.79, 2.776, 16.876], [-1.272, 2.776, 16.876]]}, "structure_relaxed_in_r2scan": {"lattice_angstrom": [[2.518, 3.561, 0.0], [-5.035, 3.561, 0.0], [1.257, -2.47, 32.54]], "species": ["Ni", "Ni", "Ni", "Ni", "Ni", "Ni", "V", "V", "V", "O", "O", "O", "O", "O", "O", "C", "C", "C", "C", "C", "C", "C", "C", "C", "C", "C", "C", "C", "C", "C", "C", "C", "C", "C", "C", "C", "C", "C", "C", "C", "C", "C", "C", "C", "C", "C", "C", "C", "C", "C", "C", "C", "C", "C", "C", "C", "C", "C", "C", "C", "C", "C", "C", "C", "C", "C", "C", "C", "C", "C", "C", "C", "C", "C", "C", "C", "C", "C", "C", "C", "C", "C", "C", "C", "C", "C", "C", "C", "C", "C", "C", "C", "C", "C", "C", "C", "C", "C", "C", "O", "O", "O", "O", "O", "O", "V", "V", "V", "Ni", "Ni", "Ni", "Ni", "Ni", "Ni", "V", "V", "V", "Ni", "Ni", "Ni", "Ni", "Ni", "Ni", "V", "V", "V"], "cartesian_positions_angstrom": [[1.256, 3.464, -14.377], [-1.262, 3.464, -14.377], [-3.78, 3.464, -14.377], [-0.003, 1.685, -13.242], [-0.003, 5.246, -13.242], [-2.521, 5.246, -13.242], [1.254, 3.463, -11.835], [-1.263, 3.463, -11.836], [-3.781, 3.463, -11.836], [-1.261, 5.253, -11.002], [-1.262, 1.692, -11.002], [-3.78, 5.252, -11.001], [-2.522, 7.098, -10.397], [-2.522, 3.534, -10.396], [-0.005, 3.536, -10.396], [-1.266, 1.849, -9.482], [-1.266, 5.411, -9.482], [1.253, 1.848, -9.482], [-2.525, 6.241, -9.358], [-2.525, 2.679, -9.356], [-0.007, 2.678, -9.357], [1.252, 4.443, -8.223], [-1.266, 4.442, -8.224], [-3.782, 4.447, -8.219], [-0.004, 0.014, -8.149], [-2.525, 3.571, -8.145], [-0.006, 3.57, -8.146], [-3.778, 5.359, -6.935], [-1.264, 5.352, -6.937], [-1.264, 1.795, -6.939], [-2.524, 2.682, -6.91], [-2.519, 6.246, -6.914], [-0.005, 2.681, -6.911], [-1.264, 0.89, -5.677], [-3.78, 4.456, -5.672], [-1.262, 4.448, -5.674], [-0.003, 3.558, -5.655], [-2.523, 3.561, -5.655], [-5.037, 3.564, -5.658], [-1.263, 1.779, -4.41], [-2.522, 2.671, -4.402], [1.259, 1.785, -4.406], [-0.004, 2.67, -4.402], [-2.518, 6.236, -4.404], [-1.263, 5.341, -4.41], [-2.518, 3.561, -3.147], [-1.259, 4.451, -3.147], [-2.518, 7.121, -3.147], [-3.777, 4.451, -3.147], [0.0, 3.561, -3.147], [-1.259, 0.89, -3.147], [-1.259, 5.341, -1.888], [-2.518, 2.67, -1.888], [-3.777, 5.341, -1.888], [-2.518, 6.231, -1.888], [-1.259, 1.78, -1.888], [0.0, 2.67, -1.888], [-2.518, 3.561, -0.629], [-1.259, 4.451, -0.629], [-2.518, 7.121, -0.629], [-3.777, 4.451, -0.629], [0.0, 3.561, -0.629], [1.259, 4.451, -0.629], [-1.259, 5.341, 0.629], [-2.518, 2.67, 0.629], [-3.777, 5.341, 0.629], [-2.518, 6.231, 0.629], [-1.259, 1.78, 0.629], [0.0, 2.67, 0.629], [-2.518, 3.561, 1.888], [-1.259, 4.451, 1.888], [-2.518, 7.121, 1.888], [-3.777, 4.451, 1.888], [0.0, 3.561, 1.888], [1.259, 4.451, 1.888], [-1.259, 5.341, 3.147], [-2.518, 2.67, 3.147], [-3.777, 5.341, 3.147], [-2.518, 6.231, 3.147], [-1.259, 1.78, 3.147], [0.0, 2.67, 3.147], [-2.52, 3.56, 4.391], [-0.007, 3.558, 4.393], [-0.006, -0.001, 4.39], [-1.263, 4.449, 4.422], [-3.781, 4.444, 4.418], [1.251, 4.444, 4.419], [-2.525, 6.231, 5.625], [-0.006, 2.67, 5.628], [-2.517, 2.668, 5.625], [-1.263, 5.362, 5.707], [1.252, 1.796, 5.701], [-1.261, 1.794, 5.703], [-0.002, 3.559, 6.839], [-2.517, 3.561, 6.835], [2.517, 3.558, 6.838], [-3.778, 4.385, 6.959], [-1.258, 4.388, 6.963], [1.257, 4.383, 6.959], [-2.517, 2.704, 7.874], [0.0, 2.701, 7.876], [-2.518, 6.263, 7.876], [-3.78, 4.546, 8.479], [-1.253, 4.545, 8.482], [-1.26, 0.984, 8.479], [-3.776, 2.774, 9.314], [1.259, 2.774, 9.314], [-1.259, 2.773, 9.314], [-0.0, 0.992, 10.722], [-2.518, 4.553, 10.722], [-0.0, 4.552, 10.722], [-3.777, 2.773, 11.857], [1.258, 2.773, 11.857], [-1.26, 2.773, 11.857], [-0.002, 0.993, 13.14], [-2.52, 4.554, 13.14], [-0.002, 4.554, 13.14], [1.256, 2.774, 14.402], [-3.78, 2.774, 14.402], [-1.262, 2.774, 14.402], [-0.004, 0.994, 15.618], [-2.522, 4.554, 15.618], [-0.004, 4.554, 15.618], [1.254, 2.774, 16.879], [-3.781, 2.774, 16.88], [-1.263, 2.774, 16.879]]}}], "notes_on_the_results": {"notes": ["the search could add or remove atoms at the chemical potentials given, as if from a reservoir, and the interface energy includes what that gained; had the two crystals been their only source, with pure elements left over, the same cells would give −3.40 J/m², or less if those elements reacted in turn"]}, "run_times": ["structure search with the learned potential PET-MAD, 2 runs (126 atoms): 813 to 833 s each on 16 vCPUs (Intel Xeon).", "r²SCAN relaxation in our DFT code (126 atoms): 168 s on 16 vCPUs (Intel Xeon).", "r²SCAN single point in our DFT code (126 atoms): 538 s on 16 vCPUs (Intel Xeon)."]}